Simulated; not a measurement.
{"formula": "TaNb3N", "space_group": "P2/m", "property": "Bader charges", "method": {"name": "r²SCAN, with Bader's analysis of the density", "program": "our DFT code", "known_error": "In our tests on over 100 crystals, our DFT code's and VASP's mean charges of an element differed by 0.01 e in the median, and by about 0.3 e at most, in perchlorates, where our DFT code's match a calculation with all the electrons."}, "notes": ["Sites are numbered by element in the order of the structure's list, and are given only where an element's atoms differ by 0.05 e or more.", "A Bader charge is not an oxidation state: in a salt it's usually smaller, and in an alloy it also counts how the atoms share the space.", "Our own script averages the atoms' charges, and gives any maximum of the density on a bond between two like atoms of a non-metal or metalloid to those atoms.", "Electrons between the atoms, as in an electride, count as an atom's unless the density has a maximum there.", "The values leave out spin–orbit coupling."], "values": {"mean_charges_e": {"Ta": -0.21, "Nb": 0.65, "N": -1.76}, "charges_of_unlike_sites_e": {"Nb1": 0.56, "Nb2": 0.7}, "mean_basin_volumes_Å3": {"Ta": 20.0, "Nb": 16.0, "N": 10.0}}, "structure": {"cell": {"a": 2.983, "b": 4.602, "c": 5.833, "beta": 103.13}, "sites": [["Ta", "1a", 0, 0, 0], ["Nb", "1c", 0, 0, 0.5], ["Nb", "2n", 0.396, 0.5, 0.2369], ["N", "1f", 0, 0.5, 0.5]], "relaxed_in": "r²SCAN", "starting_structure": "a calculated one from the Alexandria database"}, "ground_state": {"method": "r²SCAN", "program": "our DFT code", "energy_above_hull_meV_per_atom": 40, "magnetic_order": "none"}, "run_times": {"this_property": ["Our DFT code, r²SCAN single point with Bader charges (5 atoms, 1,176 k-points): 52 s on 4 vCPUs (Intel Xeon)."]}}